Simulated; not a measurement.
{"property": "binding of a point defect to a dislocation", "host": "GaAs", "host_structure": "zinc-blende", "dislocation": "30° Shockley partial", "burgers_vector": "1/6⟨112⟩, 2.31 Å long", "line": "⟨110⟩", "glide_plane": "{111}", "core": "As core", "form": "glide set, with its core atoms paired along the line", "defect": "interstitial F", "series": ["Interstitials at the 30° Shockley partial (As core) in GaAs, by defect", "Interstitial F at the dislocations of GaAs, by dislocation"], "definition": "The defect's energy in the perfect crystal less that at its best place found at the core, each over the same cell without it, so that a positive value means attraction. The defect is defined by the atoms added and removed, and may take any shape. The main value has the Fermi level at the middle of each method's own gap, and on each side the charge that HSE06 makes stable there, among those found. The cores' own bands keep their filling.", "cell": "A periodic cell of 576 atoms, 16.0 Å long along the line, has two straight dislocations of opposite sign, joined by a ribbon of intrinsic stacking fault. Each lies 19 Å from the nearest other, and the cell was strained to cancel its mean stress, except along the line. The two cores are chemically unlike, and can carry opposite charges, which shifts each one's electrostatic potential. One dislocation takes the defect.", "method": "Plane-wave PAW DFT in our DFT code, at 0 K, with no vibrations or spin–orbit coupling. Every run has a cutoff of 330 eV (the middle of its fade, and below the program's default for many elements), with our DFT code's larger frozen core for As, and Gaussian smearing of 0.01 eV. r²SCAN relaxed the structures, at its own lattice. The values in HSE06 and a dielectric-dependent r²SCAN hybrid (8.6% exact exchange, which is 1/ε∞ in r²SCAN) are single points on those. Each supercell's energy follows our DFT code's search for lower electronic states, magnetic ones included. The reference is a perfect supercell of 576 atoms with the same length along the line. Forces are under 0.02 eV/Å, at the k-point (¼, ¼, ¼). Charged cells have Kumagai and Oba's correction, with r²SCAN's static permittivity (a mean of 13.7), and the two cells are aligned by the potential at the atoms farthest from the cores. A charge counts only where our own test finds its carriers bound to the defect, and not spread through the cell or along a core. A carrier that only a hybrid's own relaxation would trap is missed.", "search": "At the core the learned potential PET-MAD made 96 relaxations, from unlike hollows and other places and from random leaps. At each charge of the main search another learned potential relaxed 76 starts. DFT relaxed 19 structures: the lowest of those, and at other charges its own lowest and some with a bond opened, and some for their likeness to the crystal's best. The perfect crystal was searched likewise, with 8 in DFT.", "known_errors": "This kind of calculation missed its small check against measurements. In Si, r²SCAN binds neutral O 44% and neutral B 90% more strongly than measured, and neutral Au 53% more weakly, though measurements average over sites. A weaker check of sites, mostly against images of nitride alloys, passed with 9 of 10: in eight cases in GaN, AlN and diamond (four from one experiment) r²SCAN puts the solute on the observed side of the core, as its size alone would, and in GaN it picks the dislocation that gathers more Al, but not the one that gathers more Mg. Binding energies in other hosts, and the charge levels, are unchecked. In 15 repeats, a cell with 1.8 times the atoms changed r²SCAN's binding by 0.025 eV (3%) on average, and by up to 0.08 eV (20%) for a charged dopant in GaAs. In 5, a longer line changed it by 0.016 eV (1%) on average. In 29 random cases, two searches from different seeds, one twice as wide and neither with exchanges of atoms, gave main values within 0.05 eV in 25. For a vacancy and an interstitial in SiC they differed by 0.6 and 0.7 eV (19 and 66%). In 6 cases the energy at some charge differed by over 0.1 eV, so the other charges and the levels are less sure. On 67 bindings in 14 semiconductors, r²SCAN in VASP differed by 0.024 eV (2%) on average, and at most by 0.18 eV (43%), for Cu in InP. That leaves out five in which VASP ended in another spin state, and those in which it gave no value. In 58 tests of r²SCAN, PBEsol and RPBE on small cells, these settings gave forces within 0.5% of those at 600 eV with the default cores.", "doubts": ["A charged defect's binding here includes the electrostatic potential of a charged line, which depends on the distance to the other core, and in a real crystal on its screening."], "charge": {"at_the_core": -1, "in_the_perfect_crystal": -1}, "binding_energy_eV": {"r²SCAN": 1.14, "HSE06": 1.17, "dielectric-dependent r²SCAN hybrid": 1.16}, "agreement": "All find attraction. They span 0.03 eV, or 3% of their mean size.", "by_charge": {"+1": {"r²SCAN at the core": "1 As + 1 Ga at 1.92–2.01 Å, 0.0 μB, but not stable while the clean core is neutral, so the core itself may hold these carriers", "r²SCAN in the perfect crystal": "1 As + 1 Ga at 1.87–1.95 Å, 0.0 μB, and metastable, as freeing carriers to a band gains 0.08 eV"}, "0": {"r²SCAN at the core": "leaves holes in a band", "r²SCAN in the perfect crystal": "leaves holes in a band"}, "−1": {"r²SCAN at the core": "1 Ga at 1.92 Å, 0.0 μB", "r²SCAN in the perfect crystal": "4 Ga at 2.30–2.33 Å, 0.0 μB", "binding_eV": {"r²SCAN": 1.14, "HSE06": 1.17}}, "−2": {"r²SCAN at the core": "2 Ga at 1.88–2.34 Å, 1.0 μB, but not stable while the clean core is neutral, so the core itself may hold these carriers", "r²SCAN in the perfect crystal": "not calculated"}, "−3": {"r²SCAN at the core": "2 Ga at 1.92–2.31 Å, 0.0 μB, but not stable while the clean core is neutral, so the core itself may hold these carriers", "r²SCAN in the perfect crystal": "not calculated"}}, "charge_levels": {"about": "Transitions between the charges that count, in eV above the perfect crystal's valence edge, so with no shallow, hydrogen-like ones. HSE06 has only the charges that r²SCAN makes stable in or near its gap, at the core or in the crystal. The core's are given only within the window in which the clean core stays neutral, as judged by the clean array's bands and by opening a bond to trap two carriers.", "r²SCAN": {"crystal's_gap": 0.96, "in_the_perfect_crystal": "none found", "window": [0.1, 0.65], "at_the_core": "none found", "binding_eV_with_the_Fermi_level_at_the_window's_ends": [1.14, 1.14]}, "HSE06": {"crystal's_gap": 1.36, "in_the_perfect_crystal": {"+1/−1": 0.23}, "window": [0.12, 0.93], "at_the_core": "none found", "binding_eV_with_the_Fermi_level_at_the_window's_ends": [0.95, 1.17]}}, "by_place": {"about": "r²SCAN's binding at each unlike place that it relaxed, with the charge −1 there and in the perfect crystal.", "columns": ["x from the core's middle (Å)", "y", "the clean site's volume (% over the crystal's)", "nearest atoms", "binding (eV)"], "rows": [[0.1, -0.3, 4.6, "1 Ga at 1.92 Å", 1.14], [0.0, 0.7, 6.4, "1 Ga at 1.97 Å", 0.75], [-0.7, -1.8, 2.8, "1 Ga at 2.00 Å", 0.69], [-0.8, 0.4, 5.3, "1 Ga at 2.01 Å", 0.64], [-0.3, 0.2, 5.0, "1 Ga at 1.86 Å", 0.38]]}, "structures_in_r²SCAN": {"about": "Of the main states. Atoms are given in Å from the guest, with z along the line, and at the core y normal to {111}. The crystal's nearest neighbours are 2.45 Å apart. An interstitial's clean site is the six nearest atoms of the clean cell. A Löwdin charge depends on its basis, and suits only a comparison of the two places.", "clean_core": {"period_ang": 8.02, "in_8.02_ang_of_line": {"rings_of_3_4_5_or_7_atoms": {"5": 3}, "atoms_without_their_four_usual_neighbours": {"As bonded to 1 As and 3 Ga": 2}}, "shortest_and_longest_bonds_ang": {"Ga–As": [2.4, 2.56], "As–As": [2.53, 2.53]}, "least_and_greatest_bond_angle_deg": [91, 124]}, "at_the_core": {"ang_from_the_core's_middle": 0.3, "side": "level with its middle", "clean_site's_Voronoi_volume_percent_over_the_crystal's": 4.6, "electron's_potential_energy_at_the_clean_site_over_the_far_atoms'_eV": -0.36, "nearest_atoms": "1 Ga at 1.92 Å", "host_atoms_that_moved_over_0.3_bonds": 0, "Lowdin_charge_e": -0.54, "moment_added_to_the_cell_muB": 0.0, "charge_correction_eV": 0.06, "atoms": ["F 0.00 0.00 0.00", "Ga 1.45 0.34 1.22", "As -0.38 -0.65 2.70", "Ga -2.27 0.37 -1.87", "As -0.22 -0.65 -2.92", "As 2.99 -0.47 -0.55", "Ga 1.98 0.33 -2.63", "As 1.53 2.78 0.99", "Ga -2.51 0.36 2.30", "As -3.43 -0.48 0.16", "Ga -0.33 -3.01 1.98", "As -2.03 2.79 -1.42", "Ga 0.34 3.56 -1.09", "As 0.80 -3.67 -0.16", "Ga -0.27 -3.03 -2.25", "Ga 3.12 -2.91 -0.40", "As -2.09 2.79 2.61", "As 1.59 2.76 -3.01"]}, "in_the_perfect_crystal": {"nearest_atoms": "4 Ga at 2.30–2.33 Å", "host_atoms_that_moved_over_0.3_bonds": 0, "Lowdin_charge_e": -0.52, "moment_added_to_the_cell_muB": 0.0, "charge_correction_eV": 0.06, "atoms": ["F 0.00 0.00 0.00", "Ga -2.17 -0.77 0.00", "Ga 0.01 2.32 0.00", "Ga 1.10 -0.78 -1.90", "Ga 1.10 -0.78 1.90", "As -2.37 1.68 0.00", "As -1.18 -1.68 -2.06", "As -1.18 -1.68 2.06", "As 1.20 1.68 -2.05", "As 1.20 1.68 2.06", "As 2.38 -1.68 0.00"]}}, "run_times": ["r²SCAN relaxation of the host alone in the dipole's cell, with a search for lower electronic states, in our DFT code (576 atoms): 48 s on one H200.", "a search of a defect's sites and shapes, with the learned potential PET-MAD, 2 runs (576 atoms): 275 to 343 s each on 16 vCPUs (AMD EPYC).", "r²SCAN relaxation of the defect in the dipole's cell, with a search for lower electronic states, in our DFT code, 19 runs (577 atoms): 51 to 137 s each on one H100.", "relaxations with a learned potential, and not DFT, 10 runs (577 atoms): 7 to 18 s each on one shared H100.", "r²SCAN relaxation of the host after the guest has left, in the dipole's cell, with a search for lower electronic states, in our DFT code, 2 runs (576 atoms): 56 to 61 s each on one H100.", "HSE06 single point of the defect in the dipole's cell, with a search for lower electronic states, in our DFT code, 3 runs (577 atoms): 101 to 111 s each on one H100.", "HSE06 single point of the host alone in the dipole's cell, with a search for lower electronic states, in our DFT code (576 atoms): 93 s on one H100.", "r²SCAN relaxation of carriers that the clean core traps, in the dipole's cell, with a search for lower electronic states, in our DFT code (576 atoms): 52 s on one H200.", "r²SCAN relaxation of carriers that the clean core traps, in the dipole's cell, with a search for lower electronic states, in our DFT code (576 atoms): 54 s on one H100.", "HSE06 single point of carriers that the clean core traps, in the dipole's cell, with a search for lower electronic states, in our DFT code (576 atoms): 89 s on one H200.", "dielectric-dependent r²SCAN hybrid single point of the defect in the dipole's cell, with a search for lower electronic states, in our DFT code (577 atoms): 137 s on one H100.", "dielectric-dependent r²SCAN hybrid single point of the host alone in the dipole's cell, with a search for lower electronic states, in our DFT code (576 atoms): 113 s on one H200.", "r²SCAN relaxation of the host alone in the perfect supercell, with a search for lower electronic states, in our DFT code (576 atoms): 41 s on one H100.", "r²SCAN relaxation of the defect in the perfect supercell, with a search for lower electronic states, in our DFT code, 8 runs (577 atoms): 47 to 129 s each on one H100.", "HSE06 single point of the defect in the perfect supercell, with a search for lower electronic states, in our DFT code, 2 runs (577 atoms): 102 to 110 s each on one H100.", "HSE06 single point of the host alone in the perfect supercell, with a search for lower electronic states, in our DFT code (576 atoms): 87 s on one H200.", "dielectric-dependent r²SCAN hybrid single point of the defect in the perfect supercell, with a search for lower electronic states, in our DFT code (577 atoms): 133 s on one H100.", "dielectric-dependent r²SCAN hybrid single point of the host alone in the perfect supercell, with a search for lower electronic states, in our DFT code (576 atoms): 114 s on one H200."]}